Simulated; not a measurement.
{"formula": "TbOCl", "space_group": "P4/nmm", "property": "surface energy and band edges", "of": {"face": "(0 0 1)", "termination": "Cl, with Tb at 1.35 Å beneath it as cut"}, "method": {"name": "r²SCAN on a slab, with HSE06 for the band edges that are marked so", "program": "our DFT code", "known_error": "In our tests on ten faces, ionisation energies were on average 0.4 eV off in HSE06 and 0.8 in r²SCAN, and up to 1.1 and 1.7 too low (MgO), and seven faces' affinities 0.3 and 0.4 eV off on average, and up to 0.9 and 1.2; the surface energy is untested."}, "notes": ["The cut breaks 13.1 Tb–Cl (3.08 Å) bonds per nm², for the two new faces together.", "The band edges leave out the 4f levels of Tb, which may really lie in the gap and set the ionisation energy or the affinity.", "The slab is bare and stoichiometric. A learned potential (PET-OMat) chose its cut and starting positions, from which r²SCAN relaxed it, with its middle held. A reconstruction may have been missed.", "The remaining notes are on the crystal's structure and ground state.", "Tb is calculated as trivalent, with its 4f electrons held in the core, so their moment and levels are left out. Its PAW file is pslibrary's, regenerated with an added f projector that was set by agreement with VASP.", "Tb's filled 4f level can really lie above the anions' bands, and narrow the gap greatly.", "The gap in r²SCAN is usually too narrow, unless a real 4f level lies inside it."], "structure": {"origin_choice": 2, "cell": {"a": 3.903, "c": 6.687}, "sites": [["Tb", "2c", 0.25, 0.25, 0.1687], ["O", "2a", 0.75, 0.25, 0], ["Cl", "2c", 0.25, 0.25, 0.6293]], "relaxed_in": "r²SCAN", "starting_structure": "a calculated one from the Open Quantum Materials Database", "slab": {"atoms": 18, "thickness_A": 20.1, "surface_cell": {"a": 3.9, "b": 3.9, "gamma": 90.0}}}, "values": {"surface_energy_J_per_m2": 0.19, "ionisation_energy_eV": 7.73, "electron_affinity_eV": 2.18, "ionisation_energy_hse06_eV": 8.36, "electron_affinity_hse06_eV": 1.95, "gap_at_face_eV": 5.55, "tensile_surface_stress_averaged_over_directions_N_per_m": 2.0, "outer_atoms_move_out_from_slab_middle_A": {"Cl": 0.09}}, "ground_state": {"method": "r²SCAN", "program": "our DFT code", "energy_above_hull_meV_per_atom": 0, "magnetic_order_without_4f_moments": "none"}, "run_times": {"this_property": ["The learned potential PET-OMat, first guess at the structure, which DFT may not use (6 atoms): 8 s on 4 vCPUs (AMD EPYC).", "The learned potential PET-OMat, screening and relaxations of candidate slabs (at most 128 atoms, 12 faces): 2.4 min on 16 vCPUs (AMD EPYC).", "Our DFT code, r²SCAN relaxation in a fixed cell, 2 runs (25 k-points, cell with vacuum): 12 s (12 atoms, 4 steps) and 16 s (18 atoms, 2 steps) on 4 vCPUs (AMD EPYC).", "Our DFT code, r²SCAN single point, 4 runs: from 6 s (6 atoms, 144 k-points) to 15 s (18 atoms, 36 k-points, cell with vacuum) on 4 vCPUs (AMD EPYC), summing to 40 s.", "Our DFT code, r²SCAN single point with band energies (18 atoms, 36 k-points, bands at 23 k-points, cell with vacuum): 10 s on 16 vCPUs (AMD EPYC).", "Our DFT code, r²SCAN single point with band energies, 2 runs (6 atoms, bands at 1 k-point): 6 s (75 k-points) and 6 s (64 k-points) on 4 vCPUs (AMD EPYC).", "Our DFT code, HSE06 single point with band energies (6 atoms, 75 k-points, bands at 3 k-points): 22 s on 16 vCPUs (AMD EPYC).", "Our DFT code, HSE06 single point (12 atoms, 16 k-points, cell with vacuum): 27 s on 16 vCPUs (AMD EPYC).", "Together these used 59 vCPU-minutes."]}}